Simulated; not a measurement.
{"formula": "BaLaNpO6", "space_group": "P-31c", "property": "orbital make-up of the electronic states", "method": {"name": "r²SCAN, with Löwdin's projections of the states", "program": "our DFT code", "known_error": "In our tests on 61 crystals, our DFT code and VASP agreed within 0.05 eV on a centre and 1 point on a share nine times in ten, but another choice of orbitals often changes a share by 10 to 60% of itself, and typically moves a centre by 0.1 eV, or by 0.3 for an early metal's d and 0.7 for a metal's p."}, "notes": ["Our DFT code projects the states on free atoms' orbitals, made orthogonal by Löwdin's method, and our own script averages over energy, so counts and shares are approximate.", "A shell's centre is the mean energy of the middle 80% of its filled states, over all its element's atoms, and its marks are the means around their 10% and 90% points. Its count includes its share of the bonds, so a formally empty shell has one too.", "What a shell has below the lowest energy that is counted, as in the 2s bands of N, O and F, is left out, so its count can be short.", "Energies are from the valence-band top, and states are counted down to −12 eV, or −17 for Ba 5p. A shell may have gaps between its marks, so its centre is a mean and needn't be a level. Weight in a distant band can pull a mark far out, and the centre too.", "In reality the 5f states of Np are much changed by spin–orbit coupling and by correlation, which are left out, so their figures are only a rough guide.", "The shares of the highest filled and the lowest empty state are means over any states that are degenerate with them. Those within 0.3 eV can differ, since a flatter band nearby can outweigh that state.", "The rest of the states lies in shells that aren't named, such as most elements' outer s, or in no orbital, as between the atoms. Most metals' empty p shells aren't projected on, so their neighbours' counts and shares take in part of that weight.", "The empty d shell of Ba is projected on for the shares, and not for the counts.", "The d shells of Ba, La and Np are wide enough to take in part of the neighbours' states, so their weight in the filled states can be too high.", "The f shell of La is empty in the free atom, so its count is mixed in from other states, and its weight in the filled states depends much on the projection.", "These states are calculated without spin–orbit coupling, which would split Ba 5p.", "The remaining notes are on the crystal's structure and ground state.", "Where empty 5f levels set the gap, that in r²SCAN can be far narrower than a hybrid functional's, and we haven't tested it against measurement.", "With spin–orbit coupling a gap in r²SCAN is usually too narrow, so it needn't be nearer the real one than the gap without."], "structure": {"cell": {"a": 6.127, "c": 10.196}, "sites": [["Ba", "2b", 0, 0, 0], ["La", "2c", "1/3", "2/3", 0.25], ["Np", "2d", "2/3", "1/3", 0.25], ["O", "12i", 0.0468, 0.3969, 0.6447]], "relaxed_in": "r²SCAN", "starting_structure": "a calculated one from the Alexandria database"}, "values": {"filled_shells": {"Ba 5p": {"electrons_per_atom": 5.9, "centre_eV": -10.48, "lower_mark_eV": -10.7, "upper_mark_eV": -10.0}, "La 5d": {"electrons_per_atom": 1.1, "centre_eV": -2.2, "lower_mark_eV": -3.4, "upper_mark_eV": -0.5}, "La 4f": {"electrons_per_atom": 0.2, "centre_eV": -1.21, "lower_mark_eV": -2.8, "upper_mark_eV": -0.4}, "Np 6d": {"electrons_per_atom": 1.7, "centre_eV": -2.99, "lower_mark_eV": -3.4, "upper_mark_eV": -2.2}, "Np 5f": {"electrons_per_atom": 3.5, "centre_eV": -1.83, "lower_mark_eV": -2.5, "upper_mark_eV": -0.5}, "O 2p": {"electrons_per_atom": 4.6, "centre_eV": -1.79, "lower_mark_eV": -3.2, "upper_mark_eV": -0.4}}, "shares_within_0.3_eV_of_the_valence_band_top_percent": {"O 2p": 81, "Np 5f": 8, "Ba 5d": 1, "La 5d": 1, "La 4f": 1, "the rest": 9}, "shares_within_0.3_eV_of_the_conduction_band_bottom_percent": {"Np 5f": 97, "O 2p": 2}, "shares_of_the_highest_filled_state_percent": {"O 2p": 83, "Np 5f": 6, "La 4f": 1, "La 5d": 1, "the rest": 10}, "shares_of_the_lowest_empty_state_percent": {"Np 5f": 98, "O 2p": 1}}, "ground_state": {"method": "r²SCAN", "program": "our DFT code", "energy_above_hull_meV_per_atom": 102, "magnetic_order": "none"}, "notes_on_the_results": {"notes": ["The highest energy at which Ba 5p holds most of the states is −10.30 eV, and the next band begins 6.80 eV above that."]}, "run_times": {"this_property": ["Our DFT code, r²SCAN single point with density of states, 2 runs (18 atoms, 75 k-points, 726-point k-mesh for the density of states): 31 to 37 s each on 16 vCPUs (Intel Xeon).", "Of these, the runs added for the analysis of the shells (methods run: r²SCAN) used 9.9 vCPU-minutes.", "Of these, the runs added for the analysis of the band edges (methods run: r²SCAN) used 8.3 vCPU-minutes.", "A calculation may also rest on runs that weren't added for it."]}}